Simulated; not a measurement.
{"property": "migration barrier of a dopant or an impurity", "host": "SnO", "host_structure": "tetragonal", "guest": "Mo", "defect": "interstitial Mo", "charge": 2, "unpaired_electrons": 2, "choice_of_charge": "A rough first look in r²SCAN tried the charges +6, +5, +4, +3 and +2, and set aside +6 and +3, for which it had no lowest form that held its carriers. This one was taken as the lowest of the rest over part of the gap. It needn't be the stable one at a given Fermi level.", "definition": "The highest point of the lowest path that was found on which the guest can travel without end in at least one direction, counted from the defect's lowest form (a form is a relaxed local minimum), at a fixed charge and spin. As for diffusion in equilibrium, the path needn't pass through that form, though a guest that starts there has to get out of it first. The guest may take a host atom's site while that atom stays beside it (within 3.3 Å for the lowest form, unless the path has a lower one, and about 4.7 Å on the way, or 0.3 Å more in the larger cell). It leaves out the energy to form the defect, and any trapping at others.", "method": "Plane-wave PAW DFT in our DFT code, on the host's r²SCAN lattice, with the supercell fixed and all atoms free. Forms were relaxed from many starts and joined by climbing-image elastic bands, in r²SCAN at 420 eV, in 64 sites with one mean-value k-point. The search then went on from its low forms and hops in 216 sites with one mean-value k-point. In all it took 486 relaxations and 443 bands in r²SCAN. r²SCAN's barrier is from single points on the deciding structures, at 520 eV with 2×2×2 k-points. HSE06's adds to each of those the change from r²SCAN to HSE06 in the 64-site cell, where both relaxed the forms and the bands. HSE06 had no search of its own. The number of unpaired electrons was held, and a path on which it changes could be lower. A charged cell has a uniform background, and no correction, which would nearly cancel in a barrier. There is no zero-point, thermal, spin–orbit or added dispersion term.", "known_errors": "Against measured barriers of interstitials, r²SCAN missed 13 in covalent semiconductors, mostly silicon, by 0.11 eV on average (at worst 0.75 too low); 5 of H, Li and He in TiO₂, SnO₂ and In₂O₃ by 0.42 eV on average (at worst 1.15 too low); and 10 loosely measured ones, most in nitrides, by 0.43 eV on average (at worst 1.15 too low). HSE06 did about as well. None was of a halogen or in HfO₂, ZrO₂ or Al₂O₃, and a measured barrier can include trapping or be along a harder direction. The search can miss a lower form or path. A second one, with other random starts and twice the effort, moved 3 of 97 barriers by over 0.1 eV. VASP, on the same structures, came within 0.02 eV of 18 r²SCAN barriers of closed-shell defects in hosts with a gap, on average, and 0.11 at worst.", "doubts": ["Some of these results are doubtful; see the notes after them."], "migration_barrier_eV": {"r2SCAN": 1.6, "HSE06": 1.55}, "r2SCAN_barrier_is_for_travel": "within the (0 0 1) plane", "directions": {"about": "These are r²SCAN's as relaxed, and those by extent count from form A. Directions and planes are in the conventional cell, and stand for their equivalents, which together may span more dimensions than one path does. All but the lowest had a lighter search, and so are upper bounds.", "r2SCAN_barriers_by_extent_of_travel_eV": {"within the (0 0 1) plane": 1.59}}, "path": {"about": "Structures and energies here are r²SCAN's as relaxed, before the final single points, and energies count from form A. A letter stands for all of a form's copies by symmetry, and a hop may be taken either way. Up to five of the lowest forms are listed, with those on the path. Other atoms than those named may lie well off their sites.", "forms": {"A": {"r2SCAN_energy_eV": 0.0, "is": "Mo between the sites, with a displaced Sn atom 2.6 Å from it. Nearest to the guest are 4 O at 1.98 Å."}, "B": {"r2SCAN_energy_eV": 0.63, "is": "Mo between the sites. Nearest to the guest are 4 O at 2.00 to 2.10 Å."}, "C": {"r2SCAN_energy_eV": 0.73, "is": "Mo between the sites. Nearest to the guest are 2 O at 2.15 Å and 4 Sn at 2.64 Å."}, "D": {"r2SCAN_energy_eV": 0.87, "is": "Mo between the sites. Nearest to the guest are 4 O at 2.00 to 2.13 Å."}, "E": {"r2SCAN_energy_eV": 0.88, "is": "Mo 1.0 Å from a site of Sn, with a displaced Sn atom 2.6 Å from it. Nearest to the guest are 4 O at 2.03 to 2.05 Å."}, "F": {"r2SCAN_energy_eV": 1.1, "is": "Mo between the sites. Nearest to the guest are 3 O at 2.11 to 2.22 Å."}}, "hops": [{"hop": 1, "between": ["B", "A"], "largest_moves": "O by 1.2 Å", "r2SCAN_energies_along_it_eV": [0.63, 0.58, 0.2, 0.02, 0.0]}, {"hop": 2, "between": ["D", "B"], "largest_moves": "O by 0.8 Å", "r2SCAN_energies_along_it_eV": [0.87, 0.81, 0.69, 0.63, 0.63]}, {"hop": 3, "between": ["F", "D"], "largest_moves": "Mo by 0.9 Å and O by 0.8 Å", "r2SCAN_energies_along_it_eV": [1.11, 1.17, 1.24, 0.93, 0.89, 0.88]}, {"hop": 4, "between": ["C", "F"], "largest_moves": "Mo by 1.7 Å", "r2SCAN_energies_along_it_eV": [0.73, 1.19, 1.19, 1.59, 1.34, 1.35, 1.18, 1.1], "is_the_highest": true, "its_moments_or_occupations_change_on_the_way": true}], "a_sequence_of_hops_that_repeats": [1, 2, 3, 4, 4, 3, 2, 1], "at_the_highest_saddle": "Nearest to the guest are 1 O at 2.09 Å and 1 Sn at 2.58 Å."}, "other_spins_with_energies_over_this_lowest_form": [{"unpaired_electrons": 4, "lowest_form_eV": {"r2SCAN": 0.23, "HSE06": 0.28}, "top_of_its_path_eV": {"r2SCAN": 1.56, "HSE06": 1.46}}, {"unpaired_electrons": 0, "is_a_closed_shell": true, "lowest_form_eV": {"r2SCAN_in_the_smaller_cell": 0.35}, "top_of_its_path_eV": {"r2SCAN_in_the_smaller_cell": 2.01}}], "r2SCAN_as_relaxed_by_sites_in_the_supercell_eV": {"64": 1.5, "216": 1.59, "64, for the larger cell's form and saddle": 1.56}, "structures": {"about": "The cells are the host's r²SCAN ones. The atoms are those within 4.5 Å of the guest, in Å from it, as r²SCAN relaxed them. The saddle needn't lie beside the lowest form.", "space_group": "P4/nmm (129)", "conventional_cell_ang": [[3.808, 0.0, 0.0], [0.0, 3.808, 0.0], [0.0, 0.0, 4.94]], "supercell_ang": [[-11.423, 11.423, 0.0], [-11.423, -11.423, 0.0], [11.423, 0.0, 14.819]], "lowest_form": ["Mo 0.00 0.00 0.00", "O 0.00 -1.95 -0.28", "O -1.95 0.01 -0.28", "O 0.01 1.96 -0.29", "O 1.96 0.00 -0.29", "Sn 0.00 0.00 2.61", "Sn 2.09 2.09 -1.32", "Sn -2.09 -2.09 -1.33", "Sn -2.09 2.09 -1.33", "Sn 2.09 -2.09 -1.33", "Sn 0.01 0.01 -3.76", "Sn 3.77 0.00 1.08", "Sn 0.00 -3.77 1.08", "Sn 0.00 3.77 1.08", "Sn -3.77 0.00 1.08", "O -3.81 -1.92 -0.03", "O -1.92 -3.81 -0.03", "O -1.93 3.81 -0.02", "O 1.92 -3.82 -0.03", "O 3.81 -1.93 -0.03", "O -3.82 1.93 -0.03", "O 3.82 1.93 -0.02", "O 1.93 3.82 -0.02"], "highest_saddle": ["Mo 0.00 0.00 0.00", "O -0.29 0.43 -2.03", "Sn 2.43 0.45 -0.75", "Sn -2.37 0.37 -1.07", "Sn -0.02 -1.57 2.18", "O 1.63 -1.37 -1.70", "Sn -0.06 1.87 2.06", "O -2.08 -1.56 -2.10", "Sn -0.06 -1.52 -3.13", "O -0.04 0.22 3.48", "O 2.03 2.09 -2.10", "O -2.24 2.22 -2.12", "Sn 0.00 2.17 -3.19", "Sn 1.76 -3.37 -0.74", "O -0.06 -3.40 -2.01", "Sn -1.96 -3.43 -0.84", "O 1.93 -1.62 3.16", "O -1.99 -1.63 3.12", "O 1.90 2.01 2.98", "O -2.00 2.00 3.00", "O -0.05 3.90 -1.93", "O 4.00 0.23 -2.02", "Sn 1.88 3.99 -0.84"]}, "notes_on_the_results": {"doubts": ["The search reached its limit of time before it had tried every likely hop, so a lower path is likelier than usual."]}, "warnings_in_any_run_including_those_set_aside": {"cutoff_below_recommended": "The cutoff of 420 eV is below the recommended 500 eV.", "changed_orbitals": "An atom's p, d or f electrons moved to other orbitals or atoms between two SCF runs.", "changed_spin": "The magnetic moment of an atom or the cell changed by 0.2 Bohr magnetons between two SCF runs.", "neb_electronic_states": "The barrier may be based on energies from two different electronic states.", "neb_end_point": "The first end point is at least 0.125 eV higher than another geometry on the same side of the energy maximum, so the barrier from this end point is underestimated.", "barrier_in_doubt": "The path is highest at an end point, so it has no barrier, to the accuracy of force_tolerance.", "lost_moment": "An atom or the cell lost its initial magnetic moment.", "gap_may_close": "At the first end point and image 1: The band gap may be spurious or overestimated because this calculation uses exact exchange with too few k-points."}, "run_times": ["a first look at one charge, with several r²SCAN relaxations side by side, in our DFT code (65 atoms): 372 s on 16 vCPUs (AMD EPYC).", "a stretch of the search, which is many r²SCAN relaxations and elastic bands, in our DFT code, 19 runs (65 atoms): 3,629 to 8,081 s each on 16 vCPUs (AMD EPYC, Intel Xeon).", "r²SCAN single point, in our DFT code, 12 runs (65 atoms): 12 to 36 s each on 16 vCPUs (AMD EPYC, Intel Xeon).", "a stretch of the search, which is many r²SCAN relaxations and elastic bands, in our DFT code, 11 runs (217 atoms): 1,686 to 9,015 s each on 32 vCPUs (AMD EPYC).", "r²SCAN single point, at the higher cutoff and on the finer mesh, in our DFT code, 4 runs (217 atoms): 543 to 834 s each on 16 vCPUs (AMD EPYC).", "r²SCAN single point, at the higher cutoff and on the finer mesh, in our DFT code (217 atoms): 531 s on 32 vCPUs (AMD EPYC).", "relaxations in r²SCAN and then in HSE06, in our DFT code, 2 runs (65 atoms): 228 s each on 16 vCPUs (AMD EPYC).", "elastic bands in r²SCAN and then in HSE06, with their ends' relaxations, in our DFT code, 2 runs (65 atoms): 960 to 3,075 s each on 16 vCPUs (AMD EPYC).", "HSE06 single point, in our DFT code, 2 runs (65 atoms): 131 to 153 s each on 16 vCPUs (AMD EPYC)."]}